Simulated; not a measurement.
{"formula": "CrTiV2O6", "space_group": "R3", "property": "band gap and magnetic moments under pressure", "method": {"name": "r²SCAN+U (U = 1 eV on Cr, 1.4 eV on Ti and 1 eV on V), from cells of slightly less and more volume with the shape and atoms relaxed, at 0 K", "program": "dft", "known_error": "In our tests of r²SCAN on nine mostly stiff crystals without moments, the gap's dE/d ln V was on average 1.0 eV from the measured one and its dE/dP 7 meV per GPa, though a soft crystal's error per GPa can be many times that, and those tests say nothing of a magnet's slopes."}, "notes": ["The remaining notes are on the crystal's structure and ground state.", "In our tests on oxides, the gap in r²SCAN with a U missed measured ones by 0.5 eV on average, and was about as often too wide as too narrow.", "r²SCAN+U can choose the wrong magnetic order, or give one to a crystal that really has none."], "caution": "Some of these results are doubtful; see the notes after them.", "structure": {"cell": {"a": 5.036, "c": 13.861}, "sites": [["Cr", "3a", 0, 0, 0], ["Ti", "3a", 0, 0, 0.4971], ["V", "3a", 0, 0, 0.1991], ["V", "3a", 0, 0, 0.6944], ["O", "9b", 0.0094, 0.6924, 0.5951], ["O", "9b", 0.0195, 0.3731, 0.7651]], "relaxed_in": "r²SCAN+U (U = 1 eV on Cr, 1.4 eV on Ti and 1 eV on V)", "starting_structure": "a calculated one from the Alexandria database"}, "values": {"gap_slope_with_pressure_meV_per_GPa": 1.6, "gap_slope_with_log_volume_eV": -0.35, "least_direct_gap_slope_with_log_volume_eV": 0.18, "log_moment_slope_with_log_volume": 0.36, "hydrostatic_bulk_modulus_GPa": 217}, "ground_state": {"method": "r²SCAN+U", "program": "dft", "energy_above_hull_meV_per_atom": 14, "band_gap_eV": 0.75, "magnetic_order": "antiferromagnetic"}, "notes_on_the_results": {"notes": ["With 2% less and more volume (steps of 0.02 in ln V), and the shape and atoms relaxed, in the same magnetic order, the pressure changes by +4.53 and −4.14 GPa, which is a bulk modulus of 217 GPa. Each 1% of volume changes a by 0.33% and c by 0.35%.", "The r²SCAN+U gap changes by +8 meV when squeezed and by −6 meV when stretched, so dE/d ln V is −0.35 eV and dE/dP is 1.6 meV per GPa.", "The least direct gap changes by −4 meV when squeezed and by +4 meV when stretched, so its dE/d ln V is 0.18 eV and its dE/dP is −0.8 meV per GPa.", "The integral of the spin density's size, which is 0.77 μB per atom, changes by −0.72% when squeezed and by +0.70% when stretched, so d ln m/d ln V is 0.36.", "A slope of under 1 eV in the volume is within the method's error, so even its sign is unsure.", "The remaining notes are on the crystal's structure and ground state.", "The crystal's relaxation began in space group P1 with 10 atoms in the primitive cell, and ended within 0.03 Å of the higher symmetry of space group R3.", "Another structure of this formula, one from our own calculations in space group R3 too but with its atoms arranged differently, lies 12 meV per atom below the crystal."]}, "run_times": {"this_property": ["r²SCAN+U relaxation in a fixed cell, 5 runs (20 atoms, 242 k-points, spin-polarised): from 20 s (2 steps) to 51 s (5 steps) on 16 vCPUs (AMD EPYC), summing to 2.7 min.", "r²SCAN+U single point with band energies, 3 runs (20 atoms, 242 k-points, spin-polarised): from 29 s to 31 s (both of those: bands at 36 k-points) on 16 vCPUs, summing to 90 s.", "Together these used 67 vCPU-minutes."]}}